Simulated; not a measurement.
{"formula": "BP", "space_group": "F-43m", "property": "a dopant's or impurity's charge states, levels and formation energy", "of": {"defect": "Mn on B's site"}, "series": ["Guests on B's site in BP (F-43m)", "Mn on B's site in different crystals"], "results": {"r²SCAN": {"method": {"name": "r²SCAN supercell at one k-point, searched from several starting structures in PBEsol, corrected for its size, and set against HSE06's band edges, with the energies of the states that are stable or nearly so from a larger supercell of 128 atoms at four k-points", "program": "VASP 6.6.1 for the supercells and the alignment of the band edges, and our DFT code for the host's permittivities, gap in HSE06 and competing phases, with our own scripts for the search, the relaxations and the size correction", "known_error": "As it's run here, against 45 measured levels of 3d metals on a site (19 in Si or Ge), this method was 0.21 eV off on average, or 17% of the gap (101% at worst), and mostly too high, where guessing mid-gap is 24% off. Any that it didn't find in the gap (8) count as at its edge. That missed our pass mark, since it often mistook the change from one guest to another. As it's run here, 30 levels of 3d metals were 0.19 eV from measured ones on average, or 22% of their mean depth, and mostly too high. Any that it didn't find in the gap (1) count as at its edge. The tests of the method as it's run here weren't blind: the calculation, and our rules for which values count, were refined after results on those cases had been seen, though nothing was fitted to them. With earlier builds and no larger supercell, a blind test passed our mark on 28 levels of Ti to Cu, nearly all in tetrahedral semiconductors, whose depths were 0.18 eV from measured ones on average (21% of the mean depth), though both in gaps of over 3.5 eV were 0.8 eV too high. Formation energies were checked only for 8 interstitial 3d metals in Si, and were 0.43 eV (16%) from measured ones on average, and mostly too low.", "formation_energies": "They are VASP's, all lowered by 0.02 eV, which is our DFT code's difference from it on single points at a charge of 0, each with its own elements. That is because VASP's PAW files here are lighter."}, "values": {"host_band_gap_in_HSE06_eV": 1.96, "stable_charges": [1, 0, -1], "transition_levels": [{"charges": "+1/0", "above_valence_band_eV": 0.33, "below_conduction_band_eV": 1.63}, {"charges": "0/-1", "above_valence_band_eV": 1.75, "below_conduction_band_eV": 0.21}], "formation_energy_with_fermi_level_at_valence_band_top_eV": {"+2": 3.0, "+1": 2.98, "0": 3.31, "-1": 5.06, "-2": 7.85}, "formation_energy_with_fermi_level_in_mid_gap_eV": 3.31, "growth_for_these_energies": {"favours_the_defect": "most", "chemical_potentials_from_elements_at_0_K_eV": {"Mn": -0.68, "B": -0.4}, "in_equilibrium_with": ["solid MnP (structure from our own calculations)"]}}, "bader_charges": {"method": "Bader's partition of r²SCAN's density in our DFT code, on VASP's structures and spins, in units of e. They are usually much smaller than formal charges.", "by_the_cell's_charge": {"+1": {"guest": 0.78, "atom_that_it_replaces": 0.67, "nearest_neighbours": [{"element": "P", "count": 4, "mean_charge": -0.81, "in_the_perfect_crystal": -0.67}]}, "0": {"guest": 0.51, "atom_that_it_replaces": 0.67, "nearest_neighbours": [{"element": "P", "count": 4, "mean_charge": -0.6, "in_the_perfect_crystal": -0.67}]}, "−1": {"guest": 0.78, "atom_that_it_replaces": 0.67, "nearest_neighbours": [{"element": "P", "count": 4, "mean_charge": -0.82, "in_the_perfect_crystal": -0.67}]}}}, "second_code": {"method": "Our DFT code repeated the stable states in r²SCAN as single points on VASP's structures and spins, with its own PAW files and its own energies of the elements. It then searched each for a lower electronic state, with the spin free and the atoms held. The structures, the band edges, any change in a larger supercell and any hydrogen-like estimate are taken from the first calculation, so those aren't checked.", "levels_above_valence_band": {"(+1/0)": {"VASP_eV": 0.33, "dft_eV": 0.34, "difference_as_percent_of_the_gap": 0.4}, "(0/−1)": {"VASP_eV": 1.75, "dft_eV": 1.73}}, "formation_energy_from_the_elements_in_mid_gap": {"VASP_eV": 3.04, "dft_eV": 3.02, "difference_as_percent": -0.6}, "search_by_charge": {"+1": "It found no state more than 0.05 eV lower.", "0": "It found no state more than 0.05 eV lower.", "−1": "It found no state more than 0.05 eV lower."}}}, "HSE06": {"method": {"name": "HSE06 supercell at one k-point, with the atoms relaxed from where r²SCAN left them after a search in PBEsol, and corrected for its size, with r²SCAN's changes of energy in a larger supercell of 128 atoms at four k-points", "program": "Our DFT code, after the semilocal runs in VASP 6.6.1, with our own scripts for the search, the relaxations and the size correction", "known_error": "As it's run here, against 45 measured levels of 3d metals on a site (19 in Si or Ge), this method was 0.18 eV off on average, or 16% of the gap (101% at worst), where guessing mid-gap is 24% off. Any that it didn't find in the gap (7) count as at its edge. That missed our pass mark, since it often mistook the change from one guest to another. As it's run here, 30 levels of 3d metals were 0.18 eV from measured ones on average, or 21% of their mean depth. Any that it didn't find in the gap (5) count as at its edge. The tests of the method as it's run here weren't blind: the calculation, and our rules for which values count, were refined after results on those cases had been seen, though nothing was fitted to them."}, "values": {"host_band_gap_eV": 1.96, "stable_charges": [1, 0, -1], "transition_levels": [{"charges": "+1/0", "above_valence_band_eV": 0.41, "below_conduction_band_eV": 1.55}, {"charges": "0/-1", "above_valence_band_eV": 1.09, "below_conduction_band_eV": 0.87}], "capture_of_a_carrier": {"charge_before": -1, "captures": "hole", "zero_phonon_line_eV": 1.09, "mean_phonon_energy_meV": 82}}}, "DD-RSH-CAM": {"method": {"name": "DD-RSH-CAM supercell at one k-point, with the atoms relaxed from where r²SCAN left them after a search in PBEsol, and corrected for its size, with r²SCAN's changes of energy in a larger supercell of 128 atoms at four k-points", "program": "Our DFT code, after the semilocal runs in VASP 6.6.1, with our own scripts for the search, the relaxations and the size correction", "known_error": "As it's run here, against 42 measured levels of 3d metals on a site (19 in Si or Ge), this method was 0.23 eV off on average, or 19% of the gap (89% at worst), where guessing mid-gap is 24% off. Any that it didn't find in the gap (7) count as at its edge. That missed our pass mark, since it often mistook the change from one guest to another. It gave no value for 3 more. As it's run here, 27 levels of 3d metals were 0.44 eV from measured ones on average, or 51% of their mean depth. We count that as a miss. Any that it didn't find in the gap (7) count as at its edge. It gave no value for 3 more, which may be the harder ones. The tests of the method as it's run here weren't blind: the calculation, and our rules for which values count, were refined after results on those cases had been seen, though nothing was fitted to them."}, "values": {"host_band_gap_eV": 1.95, "stable_charges": [1, 0, -1], "transition_levels": [{"charges": "+1/0", "above_valence_band_eV": 0.39, "below_conduction_band_eV": 1.57}, {"charges": "0/-1", "above_valence_band_eV": 1.0, "below_conduction_band_eV": 0.95}], "capture_of_a_carrier": {"charge_before": -1, "captures": "hole", "zero_phonon_line_eV": 1.0, "mean_phonon_energy_meV": 85, "emission_peak_if_radiative_eV": 0.9}}}}, "formation_energy_from_the_elements_in_mid_gap": {"about": "The guest comes from its element at 0 K, and any atom that it replaces returns to its own, so no compound limits their chemical potentials. The Fermi level is in the middle of HSE06's gap, and each method has its own lowest charge there. The elements have r²SCAN's structures and magnetic orders in each method, but for weak moments and moves worth under 0.05 eV, and any change that r²SCAN found in a larger supercell is added in each, unless the notes on HSE06 say otherwise. Unless it's noted otherwise, the r²SCAN and rev-vdW-DF2 values are VASP's, shifted by our DFT code's difference from it on single points in r²SCAN. The HSE06 value comes from the same code and supercells as its levels, with no dispersion forces. The rev-vdW-DF2 value comes from single points in VASP on r²SCAN's structures and spins, at each charge within 0.5 eV of the lowest in r²SCAN. HSE06's and rev-vdW-DF2's formation energies haven't been checked against measurements. HSE06's value rests on elemental Mn, and a hybrid is poorly suited to a magnetic metal.", "r²SCAN": {"program": "VASP, shifted towards our DFT code", "charge": 0, "energy_eV": 3.02}, "HSE06": {"program": "our DFT code", "charge": 0, "energy_eV": 3.37, "by_charge_with_fermi_level_at_valence_band_top_eV": {"+1": 2.96, "0": 3.37, "−1": 4.46}}, "rev-vdW-DF2": {"program": "VASP, shifted towards our DFT code", "charge": 0, "energy_eV": 2.67}, "agreement": {"on_the_sign": "they agree", "spread_eV": 0.7, "spread_as_percent_of_the_mean_size": 23}}, "explaining_quantities": {"about": "These are for the first supercell, and the charges that came out stable, except those whose energy is only an estimate. Each functional relaxes from the last one's structure, and stops once it's predicted to gain under 8 meV more (16 in r²SCAN, after its first step), so distances may be a few hundredths of an Å off its own minimum, or still the last one's. One k-point can split bonds that should be equal, by as much as 6% for a soft centre in a narrow gap, and so a splitting of that size doesn't show a real distortion. A guest's move off its site may be false too. Orbitals are Kohn–Sham ones at the supercell's one k-point, which misses the band edges, and count from that functional's own valence-band top with no correction for the cell's charge, so they aren't transition levels. The nearest atoms needn't all be bonded.", "host_band_edges_on_r²SCAN's_structure_with_the_mean_potentials_aligned": {"r²SCAN": {"valence_band_top_eV": 0.0, "conduction_band_bottom_eV": 1.44}, "HSE06": {"valence_band_top_eV": -0.38, "conduction_band_bottom_eV": 1.58}}, "host_static_permittivity_in_r²SCAN_principal_values": [8.8, 8.8, 8.8], "r²SCAN": {"moments_and_shares": "within VASP's atomic spheres", "nearest_atoms_of_the_replaced_atom_Å": {"P": [1.96, 1.96, 1.97, 1.97]}, "by_charge": {"+1": {"nearest_atoms_Å": {"P": [2.19, 2.19, 2.19, 2.19]}, "guest_off_its_site_Å": 0.03, "largest_move_of_a_host_atom_Å": 0.24, "the_cell's_moment_μB": 3, "moment_on_the_guest_μB": 2.91, "highest_filled_orbital": {"eV": -0.08, "percent_on_the_guest": 40}, "lowest_empty_orbital": {"eV": 0.62, "percent_on_the_guest": 41}}, "0": {"no_atom_moved_in_this_functional": true, "nearest_atoms_Å": {"P": [2.09, 2.09, 2.11, 2.11]}, "guest_off_its_site_Å": 0.04, "largest_move_of_a_host_atom_Å": 0.15, "the_cell's_moment_μB": 0, "highest_filled_orbital": {"eV": -0.04, "percent_on_the_guest": 83}, "lowest_empty_orbital": {"eV": 1.41, "percent_on_the_guest": 64}}, "-1": {"nearest_atoms_Å": {"P": [2.17, 2.17, 2.2, 2.2]}, "guest_off_its_site_Å": 0.06, "largest_move_of_a_host_atom_Å": 0.24, "the_cell's_moment_μB": 5, "moment_on_the_guest_μB": 3.61, "highest_filled_orbital": {"eV": 1.13, "percent_on_the_guest": 38}, "lowest_empty_orbital": {"eV": 1.88, "percent_on_the_guest": 59}}}}, "HSE06": {"moments_and_shares": "Hirshfeld's and Voronoi's, in our DFT code", "nearest_atoms_of_the_replaced_atom_Å": {"P": [1.96, 1.96, 1.97, 1.97]}, "by_charge": {"+1": {"nearest_atoms_Å": {"P": [2.21, 2.21, 2.22, 2.22]}, "guest_off_its_site_Å": 0.01, "largest_move_of_a_host_atom_Å": 0.26, "the_cell's_moment_μB": 3, "moment_on_the_guest_μB": 3.33, "highest_filled_orbital": {"eV": -0.22, "percent_on_the_guest": 20}, "lowest_empty_orbital": {"eV": 1.01, "percent_on_the_guest": 24}}, "0": {"nearest_atoms_Å": {"P": [2.18, 2.18, 2.2, 2.2]}, "guest_off_its_site_Å": 0.0, "the_cell's_moment_μB": 4, "moment_on_the_guest_μB": 3.56, "highest_filled_orbital": {"eV": 0.33, "percent_on_the_guest": 21}, "lowest_empty_orbital": {"eV": 1.59, "percent_on_the_guest": 25}}, "-1": {"nearest_atoms_Å": {"P": [2.17, 2.17, 2.2, 2.2]}, "guest_off_its_site_Å": 0.03, "the_cell's_moment_μB": 5, "moment_on_the_guest_μB": 3.89, "highest_filled_orbital": {"eV": 0.93, "percent_on_the_guest": 22}, "lowest_empty_orbital": {"eV": 2.54, "percent_on_the_guest": 8}}}}, "DD-RSH-CAM": {"moments_and_shares": "Hirshfeld's and Voronoi's, in our DFT code", "nearest_atoms_of_the_replaced_atom_Å": {"P": [1.96, 1.96, 1.97, 1.97]}, "by_charge": {"+1": {"nearest_atoms_Å": {"P": [2.24, 2.24, 2.25, 2.25]}, "guest_off_its_site_Å": 0.01, "largest_move_of_a_host_atom_Å": 0.29, "the_cell's_moment_μB": 3, "moment_on_the_guest_μB": 3.86, "highest_filled_orbital": {"eV": -0.29, "percent_on_the_guest": 16}, "lowest_empty_orbital": {"eV": 0.95, "percent_on_the_guest": 17}}, "0": {"nearest_atoms_Å": {"P": [2.22, 2.22, 2.23, 2.23]}, "guest_off_its_site_Å": 0.01, "largest_move_of_a_host_atom_Å": 0.27, "the_cell's_moment_μB": 4, "moment_on_the_guest_μB": 4.01, "highest_filled_orbital": {"eV": 0.3, "percent_on_the_guest": 17}, "lowest_empty_orbital": {"eV": 1.52, "percent_on_the_guest": 17}}, "-1": {"nearest_atoms_Å": {"P": [2.21, 2.21, 2.23, 2.23]}, "guest_off_its_site_Å": 0.02, "largest_move_of_a_host_atom_Å": 0.26, "the_cell's_moment_μB": 5, "moment_on_the_guest_μB": 4.2, "highest_filled_orbital": {"eV": 0.82, "percent_on_the_guest": 17}, "lowest_empty_orbital": {"eV": 2.55, "percent_on_the_guest": 3}}}}}, "structure": {"host": {"relaxed_in": "r²SCAN", "relaxed_by": "our DFT code", "cell": {"a": 4.536}, "sites": [["B", "4a", 0, 0, 0], ["P", "4c", 0.25, 0.25, 0.25]], "starting_structure": "a measured one from the Crystallography Open Database"}, "defect_in_r²SCAN": {"supercell_vectors_Å": [[-6.804, 0.0, 6.804], [0.0, 6.804, 6.804], [-6.804, 6.804, 0.0]], "the_16_nearest_atoms_from_the_guest_by_charge_Å": {"+1": [["P", 1.26, 1.26, 1.27], ["P", -1.26, -1.26, 1.27], ["P", 1.29, -1.29, -1.21], ["P", -1.29, 1.29, -1.21], ["B", -2.29, -0.01, -2.26], ["B", 2.29, 0.01, -2.26], ["B", 0.0, -2.29, -2.26], ["B", 0.0, 2.29, -2.26], ["B", -2.29, -2.29, -0.02], ["B", 2.29, 2.29, -0.02], ["B", -2.29, 0.02, 2.3], ["B", 2.29, -0.02, 2.3], ["B", -0.01, 2.29, 2.3], ["B", 0.01, -2.29, 2.3], ["B", -2.31, 2.31, 0.03], ["B", 2.31, -2.31, 0.03]], "0": [["P", -1.22, -1.22, 1.18], ["P", 1.22, 1.22, 1.18], ["P", -1.2, 1.2, -1.25], ["P", 1.2, -1.2, -1.25], ["B", -0.01, 2.29, 2.25], ["B", -2.29, 0.01, 2.25], ["B", 0.01, -2.29, 2.25], ["B", 2.29, -0.01, 2.25], ["B", -2.28, -2.29, -0.06], ["B", 2.29, 2.28, -0.06], ["B", -2.29, 2.29, -0.05], ["B", 2.29, -2.29, -0.05], ["B", -2.28, -0.01, -2.32], ["B", 2.28, 0.01, -2.32], ["B", 0.0, 2.28, -2.32], ["B", 0.0, -2.28, -2.32]], "-1": [["P", -1.27, -1.28, 1.2], ["P", 1.28, 1.27, 1.2], ["P", -1.24, 1.24, -1.32], ["P", 1.24, -1.24, -1.32], ["B", 0.01, 2.3, 2.23], ["B", 0.0, -2.3, 2.23], ["B", -2.3, -0.01, 2.24], ["B", 2.3, 0.0, 2.24], ["B", -2.28, 2.29, -0.08], ["B", 2.29, -2.29, -0.08], ["B", -2.3, -2.3, -0.06], ["B", 2.3, 2.3, -0.06], ["B", -0.01, 2.29, -2.35], ["B", 0.01, -2.29, -2.35], ["B", -2.29, 0.01, -2.35], ["B", 2.29, -0.01, -2.35]]}}}, "notes": {"on all the methods": ["Charges from +4 to −2 were calculated, in a supercell of 54 atoms whose images lie 9.6 Å apart. There, at one mean-value k-point, away from Γ, VASP relaxed 70 defect structures with PBEsol, and then, with r²SCAN, the best at each charge that the defect held. A relaxation stops, often at its first step in the second functional, once it is predicted to gain under 4 meV more in the first or 8 meV in the second (16 after its first step), and that gain is counted. One that runs out of steps may have up to 50 meV left. The size correction (after Kumagai and Oba) uses a static permittivity of 8.8. Of the structures in PBEsol, 24 began from random distortions, at charges of +2, +1, 0 and −1. Where PBEsol left other forms near the best there, the lowest few were relaxed in r²SCAN too. Last, three in PBEsol began from the best structure of a nearby charge. That stage found no clearly lower state that is counted. At the end the best structure was also tried with the net moment that a hybrid had found in a first pass: 4 μB at 0 and 5 μB at −1. Each was relaxed in r²SCAN in the first supercell and, if it was sound there, in the larger one, which decides. That lowered r²SCAN's own state by 0.13 eV at −1. At 0 it gave no clearly lower state that is counted in r²SCAN. No such find was supplied at other charges, whose changes in the larger supercell stay as they were.", "Only the nearest neighbours are listed, so longer bonds may be left out.", "Every value leaves out spin–orbit coupling, which in r²SCAN hardly changes the host's gap.", "The host was relaxed with its symmetry kept. On a coarser k-mesh that both codes took, VASP's gap with the supercell's PAW files differs from our DFT code's in HSE06 by −0.009 eV (−0.5%), and in DD-RSH-CAM by +0.012 eV (+0.6%).", "DD-RSH-CAM's share of exact exchange comes from the electronic permittivity in r²SCAN, and wasn't made self-consistent. Fitted to the screening in the random-phase approximation on r²SCAN's bands, its inverse range is 1.42 Å⁻¹.", "The search can still miss a lower structure. In 91 settled defects of a random sample, twelve further random starting structures at each charge that they held lowered the least energy at some Fermi level by over 0.1 eV in 11, in r²SCAN's first supercell. The median of those falls was 0.4 eV (17% of the gap), and the largest 1.9 eV. Counting unstable charges too, 27 of 424 states fell by over 0.1 eV. This record's values include no such further random structures.", "To scale any error here, 0.1 eV is 5.1% of this crystal's gap in HSE06. The tests and other runs of ours that the methods' notes cite mostly used earlier builds of the programs."], "on r²SCAN": ["At a charge of 0, HSE06's search found another spin lower, by up to 0.39 eV. That may not have been run or counted in r²SCAN, so its energy there may be too high, and a level wrong or missing.", "Aligned by the mean electrostatic potential, HSE06's valence-band top lies 0.38 eV below r²SCAN's, and its conduction-band bottom 0.14 eV above r²SCAN's, whose gap is 1.44 eV with the supercell's settings. Unless it is said below, a deep level stays put while those edges move, so its depth changes by that edge's shift.", "With r²SCAN, VASP also relaxed the states that are stable or nearly so in a larger supercell, of 128 atoms whose images lie 12.8 Å apart, and corrected them likewise. That changed their energies by −0.10 eV at +2, +0.04 eV at +1, −0.13 eV at 0 and −0.36 eV at −1. In that cell they and the perfect crystal were last relaxed with four k-points in place of one, which by itself changed their energies by up to 0.17 eV. The results include those changes, while the structures are the first cell's. Any other charge takes the change of the nearest one that was repeated. Counting from the valence-band top, the first cell alone gave (+1/0) at 0.50 eV. A still larger cell might move (+1/0), (0/−1) and the formation energy by up to as much again, either way.", "At a charge of +1, with three unpaired electrons and 88% of the atoms' spin on one Mn, it has 4 P at 2.19 Å, where B had 4 P at 1.96 Å. At a charge of 0, it has 4 P at 2.10 Å, where B had 4 P at 1.96 Å. At a charge of −1, with five unpaired electrons and 89% of the atoms' spin on one Mn, it has 4 P at 2.17 to 2.20 Å, where B had 4 P at 1.96 Å.", "Where Mn has a partly filled d or f shell, its levels are less sure, since r²SCAN misplaces such a shell. The spin isn't settled, since in the first supercell, with one unpaired electron the charge of +1 lies only about 0.07 eV higher than with three; and with one unpaired electron the charge of −1 lies only about 0.01 eV higher than with five.", "These numbers aren't settled, and are only for information. With the Fermi level at the valence-band top, the formation energy came out at 4.57 eV at a charge of +3.", "No formation energy is given at a charge of +4, where the spin that lay lowest in PBEsol had some of its charge in a band, so that the one that was kept may be an excited state.", "At a charge of +2, where it isn't stable, the last carriers may be the band's own, which only so small a cell holds near the defect. The level (+1/0) lies inside r²SCAN's own valence band, and would leave the gap if it moved with that edge to HSE06's.", "The chemical potentials rest on energies at 0 K in r²SCAN, by our DFT code, of the elements, the host and any competing phases, each relaxed within its symmetry and searched for lower magnetic states in small cells. Those phases were picked from lists of known and predicted crystals by earlier calculations and learned potentials' estimates, so one may have been missed. Unmeasured cells that seem to be only the host with a little of the guest weren't counted.", "The formation energy depends only on the difference between the two chemical potentials, and other pairs may give the same."], "on HSE06": ["Our DFT code then relaxed the perfect cell and 13 of the defect's structures in HSE06, on the same lattice. The perfect cell's atoms hardly moved. The valence-band top is the perfect cell's highest level, moved by HSE06's step from its k-point to the true top, and the gap of 2.0 eV is HSE06's by our DFT code.", "At each structure's end our DFT code searched for a lower electronic state, with the net spin free. The atoms were held in that search, so it can miss a state that is lower only once they have moved. At a charge of +4 it found a state 1.75 eV lower, with a net moment of 2.0 μB, which isn't counted, since a carrier is in a band or a wide orbital there, which gains too much by exchange with itself in so small a cell. At a charge of 0 the state that counts is that search's, with four unpaired electrons, and lies 0.39 eV below the state with no net spin from which the search began, which is part of its gain on relaxing. At a charge of −1 the state that counts is that search's, with five unpaired electrons, and lies 0.43 eV below the state with three unpaired electrons from which the search began, which is part of its gain on relaxing.", "With r²SCAN, VASP also relaxed the states that are stable or nearly so in a larger supercell, of 128 atoms whose images lie 12.8 Å apart, and corrected them likewise. That changed their energies by −0.10 eV at +2, +0.04 eV at +1, −0.13 eV at 0 and −0.36 eV at −1. In that cell they and the perfect crystal were last relaxed with four k-points in place of one, which by itself changed their energies by up to 0.17 eV. HSE06 wasn't run in that cell, and its energies at those charges are given the same changes. A still larger cell might move a level by up to as much again, either way. Any other charge takes the change of the nearest one that was repeated. But the hybrid's state takes 0.00 eV at 0 instead, which is r²SCAN's change for another of its structures or spins.", "As the Fermi level rises through the gap, the defect's charge goes from +1 to 0, then −1. (+1/0) lies 0.41 eV above the valence-band top and 1.55 eV below the conduction-band bottom. (0/−1) lies 1.09 eV above the valence-band top and 0.87 eV below the conduction-band bottom.", "Counting from the valence-band top, the study from r²SCAN's energies, in the same gap, has (+1/0) at 0.33 eV; (0/−1) at 1.75 eV.", "At a charge of +1, with three unpaired electrons and 87% of the atoms' spin on one Mn, it has 4 P at 2.21 Å, where B had 4 P at 1.96 Å. At a charge of 0, with four unpaired electrons and 86% of the atoms' spin on one Mn, it has 4 P at 2.19 Å, where B had 4 P at 1.96 Å. At a charge of −1, with five unpaired electrons and 78% of the atoms' spin on one Mn, it has 4 P at 2.17 to 2.20 Å, where B had 4 P at 1.96 Å.", "The defect's own relaxation in HSE06 gained 0.03 eV at +4, 0.03 eV at +3, 0.02 eV at +2, 0.01 eV at +1, 0.41 eV at 0, 0.44 eV at −1 and 0.01 eV at −2.", "At a charge of −1 the defect can capture a hole from the valence-band top, which frees 1.09 eV. The atoms then move, by 0.6 amu^½ Å in mass-weighted distance, and give 0.11 eV to phonons, so the emission peaks at 0.98 eV. By the forces that set off that motion, the phonons' mean energy is 82 meV, and so the Huang–Rhys factor is 1.4. That makes the band 0.23 eV wide at half its height in the cold, and 0.23 eV at 300 K. The two states' parabolas cross 2.1 eV up, which is the classical barrier to capture without light. Any error in HSE06's gap passes into these energies. Stiff modes rule the phonons' mean energy, so the Huang–Rhys factor is a lower bound. This isn't the light of a transition within Mn's own d or f shells, which wasn't calculated. This hybrid's light, as it's calculated here, wasn't checked against measurement. This capture's relaxation rests on one k-point in the first supercell, and has no usable check on more. ", "Where Mn has a partly filled d or f shell, its levels are less sure, since its starting structures and spins come from semilocal functionals, and a hybrid too can misplace such a shell."], "on DD-RSH-CAM": ["Our DFT code then relaxed the perfect cell and 13 of the defect's structures in DD-RSH-CAM, on the same lattice. The perfect cell's atoms hardly moved. The valence-band top is the perfect cell's highest level, moved by DD-RSH-CAM's step from its k-point to the true top, and the gap of 2.0 eV is DD-RSH-CAM's by our DFT code. DD-RSH-CAM's share of exact exchange falls from 100% at short range to 11% at long range, which is the inverse of the crystal's electronic permittivity, and is half way between at 0.3 Å.", "At each structure's end our DFT code searched for a lower electronic state, with the net spin free. The atoms were held in that search, so it can miss a state that is lower only once they have moved. At a charge of +4 it found a state 3.04 eV lower, with a net moment of 2.0 μB, which isn't counted, since a carrier is in a band or a wide orbital there, which gains too much by exchange with itself in so small a cell. At a charge of 0 the state that counts is that search's, with four unpaired electrons, and lies 1.75 eV below the state with no net spin from which the search began, which is part of its gain on relaxing. At a charge of −1 the state that counts is that search's, with five unpaired electrons, and lies 1.77 eV below the state with one unpaired electron from which the search began, which is part of its gain on relaxing. At a charge of −2 it found a state 0.89 eV lower, with a net moment of 4.0 μB, which isn't counted, since a carrier is in a band or a wide orbital there, which gains too much by exchange with itself in so small a cell.", "With r²SCAN, VASP also relaxed the states that are stable or nearly so in a larger supercell, of 128 atoms whose images lie 12.8 Å apart, and corrected them likewise. That changed their energies by −0.10 eV at +2, +0.04 eV at +1, −0.13 eV at 0 and −0.36 eV at −1. In that cell they and the perfect crystal were last relaxed with four k-points in place of one, which by itself changed their energies by up to 0.17 eV. DD-RSH-CAM wasn't run in that cell, and its energies at those charges are given the same changes. A still larger cell might move a level by up to as much again, either way. Any other charge takes the change of the nearest one that was repeated. But the hybrid's state takes 0.00 eV at 0 instead, which is r²SCAN's change for another of its structures or spins.", "As the Fermi level rises through the gap, the defect's charge goes from +1 to 0, then −1. (+1/0) lies 0.39 eV above the valence-band top and 1.57 eV below the conduction-band bottom. (0/−1) lies 1.00 eV above the valence-band top and 0.95 eV below the conduction-band bottom.", "Counting from the valence-band top, the study from r²SCAN's energies, in HSE06's gap of 2.0 eV, has (+1/0) at 0.33 eV; (0/−1) at 1.75 eV. That puts (+1/0) 1.63 eV and (0/−1) 0.21 eV below HSE06's conduction-band bottom.", "At a charge of +1, with three unpaired electrons and 81% of the atoms' spin on one Mn, it has 4 P at 2.25 Å, where B had 4 P at 1.96 Å. At a charge of 0, with four unpaired electrons and 88% of the atoms' spin on one Mn, it has 4 P at 2.22 Å, where B had 4 P at 1.96 Å. At a charge of −1, with five unpaired electrons and 84% of the atoms' spin on one Mn, it has 4 P at 2.22 Å, where B had 4 P at 1.96 Å.", "The defect's own relaxation in DD-RSH-CAM gained 0.13 eV at +4, 0.15 eV at +3, 0.16 eV at +2, 0.12 eV at +1, 1.80 eV at 0, 1.87 eV at −1 and 0.05 eV at −2.", "At a charge of −1 the defect can capture a hole from the valence-band top, which frees 1.00 eV. The atoms then move, by 0.5 amu^½ Å in mass-weighted distance, and give 0.11 eV to phonons, so the emission peaks at 0.90 eV. By the forces that set off that motion, the phonons' mean energy is 85 meV, and so the Huang–Rhys factor is 1.2. That makes the band 0.22 eV wide at half its height in the cold, and 0.23 eV at 300 K. The two states' parabolas cross 1.9 eV up, which is the classical barrier to capture without light. Any error in DD-RSH-CAM's gap passes into these energies. Stiff modes rule the phonons' mean energy, so the Huang–Rhys factor is a lower bound. This isn't the light of a transition within Mn's own d or f shells, which wasn't calculated. This hybrid's light, as it's calculated here, wasn't checked against measurement. This capture's relaxation rests on one k-point in the first supercell, and has no usable check on more. ", "Where Mn has a partly filled d or f shell, its levels are less sure, since its starting structures and spins come from semilocal functionals, and a hybrid too can misplace such a shell."]}, "run_times": ["HSE06 single point, with a search for lower states, in our DFT code, 2 runs (54 atoms): 62 to 76 s each on 8 vCPUs (AMD EPYC, Intel Xeon).", "HSE06 relaxation, with a search for lower states, in our DFT code, 14 runs (54 atoms): 48 to 1,166 s each on 8 vCPUs (AMD EPYC, Intel Xeon).", "HSE06 band edges of the host in our DFT code (2 atoms): 5 s on 16 vCPUs (AMD EPYC).", "DD-RSH-CAM single point, with a search for lower states, in our DFT code, 2 runs (54 atoms): 147 to 201 s each on 8 vCPUs (Intel Xeon).", "DD-RSH-CAM relaxation, with a search for lower states, in our DFT code, 14 runs (54 atoms): 33 to 1,559 s each on 8 vCPUs (AMD EPYC, Intel Xeon).", "DD-RSH-CAM band edges of the host in our DFT code (2 atoms): 6 s on 16 vCPUs (AMD EPYC).", "HSE06 single point of a reference in our DFT code, 2 runs (12 to 29 atoms): 17 to 716 s each on 8 vCPUs (AMD EPYC).", "r²SCAN single point, with a search for lower states, in our DFT code, 4 runs (54 atoms): 30 to 124 s each on 8 vCPUs (Intel Xeon).", "r²SCAN single point of a reference in our DFT code, 2 runs (12 to 29 atoms): 7 to 75 s each on 8 vCPUs (AMD EPYC)."]}